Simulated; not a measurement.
{"material": "amorphous Al₅₁Zr₂₈Sr₂₁ oxide", "family": "amorphous high-κ oxides", "design": {"base": "Al", "second": "Zr", "second_percent": 28, "third": "Sr", "third_percent": 21, "fourth": null, "fourth_percent": 0, "nitrogen": 0}, "nominal_atomic_percent": {"Al": 20.12, "O": 60.55, "Sr": 8.28, "Zr": 11.05}, "method": "One cell of this glass, which learned potentials quenched from the melt and DFT then relaxed. One cell's values scatter about the glass's. Springs kept the hot anions from pairing. So fast a quench leaves more disorder than a real glass has, and the composition may really crystallise or unmix. VASP then calculated the cells in r²SCAN+rVV10 at one k-point, without spin. A cell counts as relaxed if no force is over 0.15 eV/Å. A learned potential proposes how the ions follow a strain or a field, and directions in which it slides are pinned. That can leave one cell's modulus a fifth too high. The moduli are Voigt's averages, an upper bound. Neighbours are counted within 1.32 times the cation's usual distance to its three nearest anions, and their means are over the cations. The mean bond length averages each kind of bond's median. The formation energy is from the elements' crystals and molecules, whose runs had their own cutoff and k-meshes, with no correction. The electrons' responses are plain r²SCAN's. The spectrum is of independent electrons on a finer mesh, with the empty bands raised by HSE06's shift. Tauc's line is fitted where α is 30,000 to 200,000 per cm, and no gap is given where it ends well below the cells' lowest transitions. The index is at 633 nm, from ε∞ in a finite field, with that spectrum's dispersion.", "check_against_measurements": {"summary": "Against measurements on dense films and bulk glasses of oxides and oxynitrides, this method's mean error, and its root-mean-square error in a change, were: density 1% low and 5% (45 cases); Young's modulus 18% low and 21% (29 cases); index 1% high and 3% (34 cases); dielectric constant κ 3% low and 37% (76 cases); Tauc gap 13% low and 23% (31 cases, and 1 with no value). Over amorphous materials of all sorts, they were 1% high and 2% for 50 bond lengths, and 1% high and 13% for 53 coordination numbers. No formation energy or thermal conductivity was compared.", "properties": {"density": {"bar": "met", "least_change_taken_as_resolved": "12%"}, "Young's modulus": {"bar": "missed, with an error in a change of 21% (23% among films), against a bar of 11% and 64% for predicting no change", "least_change_taken_as_resolved": "26%"}, "refractive index": {"bar": "missed, with an error in a change of 4.1% among films, against a bar of 3.5% and 19% for predicting no change", "least_change_taken_as_resolved": "7%"}, "dielectric constant κ": {"bar": "missed, with an error in a change of 37% (45% among films), against a bar of 15% and 90% for predicting no change", "least_change_taken_as_resolved": "57%"}, "Tauc gap": {"bar": "missed, with an error in a change of 23%, against a bar of 9% and 39% for predicting no change", "least_change_taken_as_resolved": "26%"}, "mean bond length": {"bar": "missed, with an error in a change of 2.7% among films, against a bar of 2% and 22% for predicting no change", "least_change_taken_as_resolved": "4%"}, "mean coordination number": {"bar": "missed, with an error in a change of 13% (15% among films), against a bar of 10% and 69% for predicting no change", "least_change_taken_as_resolved": "17%"}}}, "atoms_in_the_cell": {"Al": 20, "O": 60, "Sr": 8, "Zr": 11}, "density_g_per_cm3": 4.05, "youngs_modulus_gpa": 100.183, "mean_coordination": 5.256, "mean_bond_length_angstrom": 2.097, "formation_energy_ev_per_atom": -3.379, "bulk_modulus_gpa": 74.979, "shear_modulus_gpa": 39.217, "failures": [], "structure_from_the_learned_potential": {"cubic_cell_side_angstrom": 10.957, "positions_angstrom": {"Al": [[5.328, 0.946, 9.783], [7.822, 0.25, 7.88], [2.613, 1.19, 7.999], [2.708, 0.885, 5.02], [9.165, 2.932, 4.768], [4.862, 0.069, 3.162], [9.079, 10.922, 10.816], [6.169, 2.252, 1.744], [0.292, 1.368, 3.378], [3.828, 3.28, 3.516], [0.47, 6.739, 8.79], [1.759, 4.449, 1.277], [2.569, 6.535, 3.145], [3.568, 7.055, 7.677], [2.488, 9.668, 2.906], [7.268, 5.03, 5.491], [4.212, 5.406, 5.592], [5.615, 6.792, 10.277], [1.534, 9.383, 8.433], [5.681, 4.912, 8.187]], "O": [[7.043, 9.995, 6.894], [2.506, 6.06, 1.456], [2.471, 6.549, 9.109], [5.766, 4.935, 6.414], [1.163, 1.707, 4.917], [4.463, 7.876, 0.02], [8.721, 10.443, 9.17], [7.516, 3.306, 5.181], [5.274, 3.541, 2.57], [2.945, 5.621, 6.814], [7.142, 7.731, 10.331], [9.478, 2.591, 8.644], [10.139, 3.325, 6.244], [0.282, 2.228, 1.829], [9.531, 6.407, 9.044], [3.721, 10.512, 1.956], [6.842, 6.03, 4.115], [8.769, 1.653, 0.167], [8.608, 5.726, 6.404], [4.374, 3.802, 8.462], [0.028, 4.907, 1.256], [10.699, 10.588, 0.345], [2.144, 3.813, 10.635], [9.045, 0.732, 6.637], [1.009, 10.817, 2.841], [5.794, 2.155, 0.021], [5.173, 6.565, 8.568], [9.534, 1.46, 3.853], [8.286, 9.922, 1.154], [9.804, 7.65, 1.564], [1.638, 2.658, 7.852], [8.43, 5.579, 1.777], [0.266, 8.251, 7.881], [2.695, 10.131, 4.677], [2.041, 9.435, 10.068], [9.109, 4.271, 10.558], [3.557, 0.956, 6.565], [5.585, 9.677, 4.137], [9.822, 4.069, 3.62], [0.525, 6.997, 10.533], [3.753, 3.698, 5.214], [1.479, 8.658, 1.759], [6.144, 7.482, 2.098], [7.294, 4.316, 8.537], [0.478, 5.098, 8.044], [5.962, 5.266, 0.082], [4.683, 7.309, 5.947], [6.333, 0.769, 2.59], [4.09, 5.809, 3.832], [3.996, 1.468, 3.916], [7.515, 3.333, 1.52], [1.169, 0.099, 7.875], [9.918, 9.086, 3.972], [3.386, 8.111, 3.272], [2.331, 3.72, 2.777], [5.819, 10.366, 10.381], [1.173, 6.493, 4.196], [2.868, 8.673, 7.485], [3.639, 0.989, 9.359], [6.638, 1.433, 8.575]], "Sr": [[0.976, 8.553, 5.466], [9.587, 6.532, 3.691], [4.722, 9.735, 6.49], [1.927, 0.673, 0.413], [5.486, 2.454, 6.401], [1.263, 4.27, 5.267], [8.065, 10.585, 4.48], [8.281, 8.212, 8.143]], "Zr": [[2.428, 7.751, 0.128], [7.614, 2.959, 10.177], [10.615, 1.679, 7.356], [6.528, 5.272, 2.014], [9.645, 3.407, 1.648], [6.497, 9.089, 0.689], [5.255, 7.639, 3.937], [9.363, 4.625, 7.979], [9.713, 6.206, 0.214], [2.439, 4.351, 8.777], [10.482, 9.418, 1.987]]}}, "structure_relaxed_by_dft": {"cubic_cell_side_angstrom": 10.952, "positions_angstrom": {"Al": [[5.316, 0.958, 9.785], [7.806, 0.253, 7.886], [2.608, 1.196, 7.99], [2.707, 0.882, 5.011], [9.159, 2.92, 4.77], [4.865, 0.073, 3.153], [9.074, 10.928, 10.823], [6.172, 2.253, 1.743], [0.289, 1.364, 3.376], [3.831, 3.279, 3.516], [0.467, 6.73, 8.782], [1.759, 4.445, 1.273], [2.577, 6.526, 3.136], [3.567, 7.051, 7.676], [2.482, 9.66, 2.893], [7.261, 5.027, 5.483], [4.211, 5.414, 5.587], [5.617, 6.798, 10.274], [1.527, 9.382, 8.437], [5.681, 4.914, 8.181]], "O": [[7.023, 9.991, 6.901], [2.514, 6.053, 1.448], [2.474, 6.543, 9.116], [5.763, 4.94, 6.408], [1.171, 1.712, 4.903], [4.462, 7.878, 0.022], [8.706, 10.451, 9.179], [7.508, 3.301, 5.182], [5.275, 3.541, 2.569], [2.944, 5.613, 6.819], [7.144, 7.74, 10.328], [9.457, 2.596, 8.65], [10.128, 3.312, 6.25], [0.271, 2.215, 1.825], [9.534, 6.397, 9.031], [3.718, 10.514, 1.951], [6.844, 6.032, 4.107], [8.772, 1.664, 0.176], [8.609, 5.721, 6.386], [4.377, 3.797, 8.451], [0.037, 4.91, 1.255], [10.696, 10.576, 0.336], [2.139, 3.796, 10.63], [9.028, 0.728, 6.645], [1.006, 10.807, 2.836], [5.79, 2.165, 0.023], [5.17, 6.567, 8.565], [9.536, 1.437, 3.88], [8.289, 9.922, 1.164], [9.81, 7.648, 1.561], [1.633, 2.662, 7.837], [8.439, 5.574, 1.777], [0.262, 8.249, 7.88], [2.694, 10.124, 4.666], [2.045, 9.434, 10.07], [9.099, 4.274, 10.555], [3.551, 0.954, 6.557], [5.572, 9.675, 4.132], [9.804, 4.053, 3.614], [0.527, 7.0, 10.523], [3.753, 3.704, 5.211], [1.466, 8.64, 1.769], [6.144, 7.48, 2.089], [7.292, 4.315, 8.521], [0.484, 5.096, 8.032], [5.973, 5.272, 0.08], [4.666, 7.299, 5.94], [6.34, 0.762, 2.578], [4.099, 5.808, 3.822], [4.002, 1.469, 3.915], [7.513, 3.337, 1.526], [1.166, 0.101, 7.878], [9.911, 9.074, 3.987], [3.386, 8.106, 3.258], [2.339, 3.711, 2.766], [5.821, 10.379, 10.39], [1.186, 6.473, 4.194], [2.858, 8.667, 7.484], [3.629, 0.996, 9.354], [6.628, 1.439, 8.574]], "Sr": [[0.999, 8.535, 5.469], [9.603, 6.518, 3.684], [4.708, 9.727, 6.481], [1.916, 0.692, 0.414], [5.484, 2.449, 6.405], [1.264, 4.263, 5.292], [8.057, 10.568, 4.499], [8.286, 8.217, 8.151]], "Zr": [[2.426, 7.748, 0.128], [7.609, 2.963, 10.162], [10.599, 1.667, 7.371], [6.535, 5.261, 2.013], [9.639, 3.406, 1.627], [6.492, 9.093, 0.702], [5.256, 7.637, 3.927], [9.363, 4.621, 7.964], [9.711, 6.206, 0.21], [2.444, 4.344, 8.77], [10.466, 9.421, 1.991]]}}, "run_times": ["melt and quench on the learned potential PET-MAD-S 1.6 (with VASP's single points, to correct its pressure), 6 runs (99 to 101 atoms): 2,652 to 3,058 s each on 4 vCPUs (Intel Xeon).", "r²SCAN+rVV10 relaxation in VASP, 6 runs (99 to 101 atoms): 243 to 1,036 s each on 16 vCPUs (AMD EPYC, Intel Xeon).", "r²SCAN response to a field in VASP, 4 runs (99 to 101 atoms): 1,527 to 1,927 s each on 16 vCPUs (AMD EPYC, Intel Xeon).", "r²SCAN+rVV10 force constants in VASP, 4 runs (99 to 101 atoms): 309 to 661 s each on 16 vCPUs (AMD EPYC, Intel Xeon).", "r²SCAN+rVV10 elastic constants in VASP, 6 runs (99 to 101 atoms): 502 to 1,426 s each on 16 vCPUs (AMD EPYC, Intel Xeon).", "HSE06 levels in VASP, 4 runs (99 to 101 atoms): 171 to 237 s each on 16 vCPUs (AMD EPYC, Intel Xeon).", "r²SCAN optical spectrum in VASP, 4 runs (99 to 101 atoms): 476 to 729 s each on 16 vCPUs (AMD EPYC, Intel Xeon)."]}